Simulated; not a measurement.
{"formula": "InPSe3S", "space_group": "P1", "property": "Seebeck coefficient against doping and temperature", "of": {"carriers": "electrons"}, "method": {"name": "Boltzmann equation at a constant relaxation time, on r²SCAN's bands with spin–orbit coupling and without rVV10", "program": "The DFT code and BoltzTraP2 26.3.1", "known_error": "In our only tests with gaps over 1 eV in r²SCAN, on three oxides and TiCoSb, whose gaps reach 2.2 eV, it fell short of all 14 measured coefficients, typically by a third."}, "notes": ["BoltzTraP2 interpolated the bands from 425 k-points that symmetry leaves distinct, and misses further points near the edges by about 1 meV.", "Each mass is that of one parabolic band with as many electrons and the same conductivity or Seebeck coefficient.", "The values without an axis are for grains of all orientations side by side. In so low a symmetry the axes are the conductivity's principal ones, which are found anew at each doping and temperature.", "While one sign of carrier conducts, the coefficient depends on how the relaxation time changes with energy, and not on its length. The second set of values has scattering in proportion to the density of states, which in doped crystals missed measurements by more, nearly always falling short, and sometimes had the wrong sign.", "Doping only moves the Fermi level in the static crystal's bands, which is crude at 10²¹ per cm³. Phonon drag and polarons are left out, and whether the crystal can be so doped or so heated isn't calculated.", "The remaining notes are on the crystal's structure and ground state.", "The gap in r²SCAN+rVV10 is typically 20 to 30% too narrow, by our tests."], "caution": "Some of these results are doubtful; see the notes after them.", "structure": {"cell": {"a": 5.828, "b": 5.89, "c": 6.224, "alpha": 118.25, "beta": 117.39, "gamma": 89.58}, "sites": [["In", "1a", 0, 0, 0], ["P", "1a", 0.7572, 0.2538, 0.4947], ["Se", "1a", 0.1302, 0.1786, 0.7487], ["Se", "1a", 0.4392, 0.8795, 0.2517], ["Se", "1a", 0.622, 0.5721, 0.7438], ["S", "1a", 0.8335, 0.3656, 0.2634]], "relaxed_in": "r²SCAN+rVV10", "starting_structure": "a calculated one from the Open Quantum Materials Database"}, "values": {"net_doping_per_cm3": [1e+18, 1e+19, 1e+20, 1e+21], "seebeck_coefficient_microvolt_per_K": {"300 K": [-483, -288, -116, -41], "600 K": [-577, -380, -194, -80], "900 K": [-642, -445, -255, -113]}, "seebeck_coefficient_with_scattering_by_density_of_states_microvolt_per_K": {"300 K": [-435, -242, -81, 6], "600 K": [-521, -324, -140, -2], "900 K": [-571, -374, -182, -22]}, "seebeck_coefficient_by_axis_microvolt_per_K": {"best conducting": {"300 K": [-483, -288, -116, -39], "600 K": [-576, -379, -192, -77], "900 K": [-638, -441, -250, -109]}, "second": {"300 K": [-483, -288, -115, -45], "600 K": [-578, -380, -194, -86], "900 K": [-644, -447, -257, -120]}, "third": {"300 K": [-484, -289, -116, -40], "600 K": [-579, -382, -196, -80], "900 K": [-647, -450, -260, -112]}}, "conductivity_over_relaxation_time_1e18_per_ohm_m_s": {"300 K": [0.03, 0.3, 3.0, 25], "600 K": [0.029, 0.29, 2.9, 24], "900 K": [0.027, 0.27, 2.6, 21]}, "conductivity_over_relaxation_time_by_axis_1e18_per_ohm_m_s": {"best conducting": {"300 K": [0.04, 0.4, 3.9, 33], "600 K": [0.038, 0.38, 3.7, 30], "900 K": [0.035, 0.35, 3.4, 27]}, "second": {"300 K": [0.027, 0.27, 2.6, 23], "600 K": [0.026, 0.26, 2.5, 22], "900 K": [0.024, 0.24, 2.3, 19]}, "third": {"300 K": [0.025, 0.25, 2.4, 20], "600 K": [0.024, 0.24, 2.3, 19], "900 K": [0.022, 0.22, 2.2, 18]}}, "undoped_seebeck_coefficient_microvolt_per_K": {"900 K": -286}, "undoped_seebeck_coefficient_with_scattering_by_density_of_states_microvolt_per_K": {"900 K": -526}, "undoped_seebeck_coefficient_by_axis_microvolt_per_K": {"best conducting": {"900 K": -285}, "second": {"900 K": -121}, "third": {"900 K": -486}}, "undoped_conductivity_over_relaxation_time_1e18_per_ohm_m_s": {"900 K": 2.6e-05}, "undoped_conductivity_over_relaxation_time_by_axis_1e18_per_ohm_m_s": {"best conducting": {"900 K": 3.3e-05}, "second": {"900 K": 2.5e-05}, "third": {"900 K": 2e-05}}, "undoped_carriers_of_each_sign_per_cm3": {"900 K": 600000000000000.0}, "fermi_level_above_the_conduction_band_bottom_eV": {"300 K": [-0.08, -0.02, 0.08, 0.33], "600 K": [-0.22, -0.09, 0.05, 0.31], "900 K": [-0.38, -0.2, 0.0, 0.27]}, "conductivity_mass_in_electron_masses": {"300 K": [0.93, 0.93, 0.95, 1.1], "600 K": [0.96, 0.97, 0.99, 1.2], "900 K": [1.0, 1.0, 1.1, 1.3]}, "seebeck_mass_in_electron_masses": {"300 K": [0.93, 0.92, 0.93, 1.4], "600 K": [0.96, 0.96, 0.98, 1.4], "900 K": [1.1, 1.1, 1.1, 1.4]}, "highest_power_factor_over_relaxation_time_1e10_W_per_m_K2_s": {"300 K": 4.3, "600 K": 15, "900 K": 27}, "doping_at_that_power_factor_per_cm3": {"300 K": 1e+21, "600 K": 1e+21, "900 K": 1e+21}, "seebeck_coefficient_at_that_power_factor_microvolt_per_K": {"300 K": -41, "600 K": -80, "900 K": -113}, "with_a_coefficient_of_at_least_100_microvolt_per_K": {"highest_power_factor_over_relaxation_time_1e10_W_per_m_K2_s": {"300 K": 4.0, "600 K": 13}, "doping_at_that_power_factor_per_cm3": {"300 K": 7e+19, "600 K": 5e+20}, "seebeck_coefficient_at_that_power_factor_microvolt_per_K": {"300 K": -135, "600 K": -101}}, "gap_of_these_bands_eV": 1.96}, "ground_state": {"method": "r²SCAN+rVV10", "program": "dft", "energy_above_hull_meV_per_atom": 23, "magnetic_order": "none"}, "notes_on_the_results": {"notes": ["The bands have a gap of 1.96 eV, against a gap of 1.97 eV without spin–orbit coupling.", "Within 0.3 eV of their bottom, the conduction bands have minima at the zone-boundary point k = (0, 0, 0.5) (one valley) and at Γ (one valley, 0.21 eV higher). Here k is in the reciprocal axes of the conventional cell. Valleys with a barrier of under 15 meV between them count as one.", "The undoped values hang on the gap, and the coefficient above all on the assumption that electrons and holes have the same relaxation time. At 900 K they hold only for a perfect crystal, since a real one's defects can outnumber so few carriers. At 900 K the coefficient can be tens of μV/K off, since the sums count no state over 18 kT from the Fermi level. At 300 and 600 K the gap is too wide for the sums to give them.", "The highest power factor is sought among the dopings of 10¹⁷ to 10²¹ per cm³ that give the coefficient the carriers' own sign, and leave the Fermi level within 0.5 eV of the gap. At 300, 600 and 900 K it is still rising at one of those limits. At 300 and 600 K its coefficient is under 100 μV/K in size, so the carriers' own conduction of heat would leave a poor thermoelectric."]}, "run_times": {"this_property": ["r²SCAN single point, 2 runs (6 atoms): 11 s (4×4×4 k-mesh) and 30 s (294 k-points) on 4 vCPUs (AMD EPYC).", "r²SCAN single point with band energies (6 atoms, 4×4×4 k-mesh, bands at 229 k-points): 15 s on 16 vCPUs (AMD EPYC).", "r²SCAN single point with band energies, 2 runs (6 atoms, 4×4×4 k-mesh): 12 s (bands at 15 k-points) and 16 s (bands at 44 k-points) on 4 vCPUs (AMD EPYC).", "r²SCAN+SOC single point with band energies, 3 runs (6 atoms, 4×4×4 k-mesh): from 11 s (bands at 14 k-points) to 47 s (bands at 303 k-points) on 16 vCPUs (AMD EPYC), summing to 76 s.", "BoltzTraP2, band interpolation and Boltzmann transport (6 atoms, 12 bands, 425 irreducible k-points): 13 s on 4 vCPUs (Intel Xeon).", "BoltzTraP2, band interpolation and search for valleys (6 atoms, 12 bands, 425 irreducible k-points): 5 s on 4 vCPUs (Intel Xeon).", "Together these used 30 vCPU-minutes."]}}